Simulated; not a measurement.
{"formula": "Ba(O2)3", "space_group": "C2/c", "property": "magnetic ground state among collinear orders", "method": {"name": "r²SCAN", "program": "dft", "known_error": "On insulators without a U in our tests, it told rightly whether a magnet has a net moment or is an antiferromagnet in 124 of 135, missed measured ordered moments by 0.4 μB on average, and gave an order to 9 of 22 that really have none. Its competing phases and elements may have used one too. Put on one zero, their energies agreed within 0.13 meV per atom in nine of ten, but about one magnetic run in fifty ended in another state."}, "notes": ["The moments are spins alone, and a site's is that within a sphere whose radius is about 0.4 of its atom's shortest bond.", "A label such as O1 counts that element's sites, in the structure's order.", "Where the moments lie on non-metals, the gap in r²SCAN can be far narrower than a hybrid functional's."], "caution": "Some of these results are doubtful; see the notes after them.", "values": {"magnetic_order": "ferromagnetic", "kind_of_order_is_decided_in_this_method": false, "net_moment_μB_per_formula_unit": 4.0, "magnetisation_T": 0.41, "site_moments_μB": {"O1": 0.34, "O2": 0.44, "O3": 0.47}, "list_of_orders": [{"order": "parallel spins", "energy_meV_per_magnetic_atom": 0}, {"order": "spins opposed in none of the O1–O3 pairs at 2.91 Å and all of the O2–O3 pairs at 3.25 Å", "energy_meV_per_magnetic_atom": 2.1}, {"order": "spins opposed in half of the O1–O3 pairs at 2.91 Å and none of the O2–O3 pairs at 3.25 Å", "energy_meV_per_magnetic_atom": 2.9}]}, "structure": {"cell": {"a": 9.588, "b": 5.938, "c": 8.003, "beta": 91.53}, "sites": [["Ba", "4e", 0, 0.2201, 0.25], ["O", "8f", 0.0428, 0.4343, 0.9582], ["O", "8f", 0.1602, 0.0599, 0.5329], ["O", "8f", 0.2082, 0.153, 0.6643]], "relaxed_in": "r²SCAN", "starting_structure": "a calculated one from the Materials Project"}, "ground_state": {"method": "r²SCAN", "program": "dft", "energy_above_hull_meV_per_atom": 76}, "notes_on_the_results": {"notes": ["A second start reached a lower form with another magnetic state, so the kind of order isn't decided.", "By their coarse meshes of k-points, the list's energies can be several meV off.", "Started from a learned potential's guess instead, DFT relaxes the crystal into another form, with space group Cc and 15.89 Å³ per atom, which is 4 meV per atom lower. That form is antiferromagnetic, with moments of up to 0.50 μB within atomic spheres.", "Another structure of this formula, one from the Materials Project in space group Pbca, lies 5 meV per atom below the crystal.", "This is the lowest state found from 14 collinear starts. The list's distances and energies, per O, are from rougher runs with fewer k-points, on the structure relaxed from parallel spins. With the two compared states relaxed and with the full k-points, the best other state lies 2.0 meV per O higher. The list leaves out further states, from +4.8 up."]}}